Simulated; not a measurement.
{"formula": "Li2PbGeS4", "space_group": "I-42m", "property": "effective masses", "method": {"name": "r²SCAN without spin–orbit coupling or phonons, as the bare bands' conductivity masses, averaged over each edge's carriers at 300 K", "program": "The DFT code and BoltzTraP2 26.3.1", "known_error": "Without spin–orbit coupling, masses in compounds of Tl, Pb, Bi, Po or At can be far off, and in our tests on two lead chalcogenides were about four times the measured ones or more."}, "notes": ["A carrier's mass is the harmonic mean over directions.", "The distance to the next band is the least at one k-point, among the states within 0.1 eV of the edge.", "Spin–orbit coupling on its heavy atoms can change the masses markedly.", "Coordinates of k are in the reciprocal axes of the conventional cell.", "The remaining notes are on the crystal's structure and ground state.", "The gap in r²SCAN is typically 20 to 30% too narrow, by our tests.", "With spin–orbit coupling a gap in r²SCAN is usually too narrow, so it needn't be nearer the real one than the gap without."], "caution": "Some of these results are doubtful; see the notes after them.", "structure": {"cell": {"a": 6.523, "c": 7.872}, "sites": [["Li", "4d", 0, 0.5, 0.25], ["Pb", "2a", 0, 0, 0], ["Ge", "2b", 0, 0, 0.5], ["S", "8i", 0.197, 0.197, 0.3388]], "relaxed_in": "r²SCAN", "starting_structure": "a measured one from the Crystallography Open Database"}, "values": {"electron_mass_mₑ": 0.47, "electron_masses_by_direction_mₑ": {"in the ab plane": 0.44, "along c": 0.54}, "electron_density_of_states_mass_mₑ": 3.0, "effective_density_of_conduction_states_at_300_K_per_cm3": 1.3e+20, "conduction_bottom_at": "near k = (0.29, 0.29, 0.57)", "distance_to_the_next_conduction_band_eV": 0.28, "hole_mass_mₑ": 0.63, "hole_masses_by_direction_mₑ": {"in the ab plane": 0.55, "along c": 0.93}, "hole_density_of_states_mass_mₑ": 2.9, "effective_density_of_valence_states_at_300_K_per_cm3": 1.2e+20, "valence_top_at": "zone-boundary point k = (0.5, 0, 0.5)", "distance_to_the_next_valence_band_eV": 0.2}, "ground_state": {"method": "r²SCAN", "program": "dft", "energy_above_hull_meV_per_atom": 0, "magnetic_order": "none"}, "notes_on_the_results": {"notes": ["HSE06 puts the conduction bottom near k = (0.69, 0, 0.17), so the electrons' masses may differ from these."]}, "run_times": {"this_property": ["r²SCAN single point with band energies, 2 runs (8 atoms, 75 k-points): 6 s (bands at 1 k-point) and 8 s (bands at 40 k-points) on 4 vCPUs (AMD EPYC).", "r²SCAN single point with band energies, 5 runs (8 atoms, 75 k-points): from 9 s (bands at 259 k-points) to 11 s (bands at 320 k-points) on 16 vCPUs (AMD EPYC), summing to 52 s.", "BoltzTraP2, band interpolation and Boltzmann transport (8 atoms, 6 bands, 731 irreducible k-points): 19 s on 4 vCPUs (AMD EPYC).", "Together these used 16 vCPU-minutes."]}}